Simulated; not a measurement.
{"step": "SiCl2I2* → SiClI2* + Cl*", "face": "Ti₅Si₃(0001)", "about": "Part of a network of reactions for the thermal atomic layer deposition of Ti5Si3 on itself. The slab was cut from the crystal at rev-vdW-DF2's lattice (a = 7.444, c = 5.105 Å), and is 7.7 Å thick, with its lowest 53% of atoms held and Si and Ti outermost. In rev-vdW-DF2 it had the lowest surface energy of 13 endings of 3 low-index faces that aren't polar, each in its smallest cell, at chemical potentials midway between those of the film's equilibria with its two neighbouring solids. It's a magnet in rev-vdW-DF2, with up to 0.3 μB on an atom, and the learned potentials that proposed its structures take no spin. In rev-vdW-DF2's tests of this slab with Cl, CO and an adatom, a finer k-mesh than the energies' moved an energy of adsorption by up to 0.005 eV (0.2%), and more held layers by 0.08 eV (3.8%), where the percentages are of those energies' mean size. The moments lie in the slab's held underside, and the calculated crystal has none. They vary by a few μB a cell with the method and the k-mesh, at little cost in energy. r²SCAN+rVV10 would make the clean slab a stronger magnet, and 10 meV an atom lower than without spin, but that state isn't used.", "method": "Plane-wave PAW DFT in our DFT code. rev-vdW-DF2 made the structures and vibrations, from starts that learned potentials proposed, and r²SCAN+rVV10, optB88-vdW and RPBE are single points on those structures. optB88-vdW is close kin to rev-vdW-DF2, so their agreement shows little, and RPBE has no dispersion, so it binds large fragments too weakly. A star marks what is adsorbed. Each fragment is alone in its cell on a clean face, where a film that grows is crowded and rough. Energies are electronic, with no zero-point energy unless they say so. The slab is Ti54Si36, with its lowest 48 atoms held, in a cell of 1.44 nm² by 25 Å, with a dipole correction. Its k-mesh is 2×2 shifted for structures and 3×3 shifted for energies, which are extrapolated from a Gaussian smearing of 0.2 eV. Each energy had a search for lower electronic states. rev-vdW-DF2's also tested for a magnet, and the other methods have spin only where it found one. Wavenumbers are with the slab held still, so by the reduced mass the stretch of a bond to one of its atoms is too low, by up to about half where that atom is much the lighter. Reactants and products are each at their lowest found, and apart, from runs that aren't among those timed here. For a metal complex that any cycle doses, a whole silane, H2, O2, O3 and N2O, that is only among the forms in which it lands from the gas. Free molecules and solids were relaxed in rev-vdW-DF2 too, in cells and meshes of their own, and each method has one cutoff for them and the slab. Atoms count as bonded within 1.22 times the sum of their covalent radii plus 0.1 Å, and hollows of different stacking aren't told apart.", "search": "The learned potential PET-MAD began 18 scans and 40 guesses with the bonds half made, and refined the lowest, which it also tried at 24 other places. Another learned potential climbed from 32 copies of the lowest tops. DFT tried 2 of the lowest paths, and a lower one may exist. Moves between sites and conformers are taken to be faster than the step. One calculator jumped between all these structures, which is the likely cause of any warning on its trajectory's energy.", "known_errors": ["Against 15 barriers of small molecules on Ru, Rh, Ir and NiAl, derived from measurements (three are those of functionals that match molecular beams, one of them RPBE), the mean absolute error was 0.41 eV (46% of the mean size) in rev-vdW-DF2, 0.50 (55%) in r²SCAN+rVV10, 0.35 (39%) in optB88-vdW and 0.16 (18%) in RPBE. On average rev-vdW-DF2 put the 7 from the gas 0.56 eV (77%) too low, the 5 splittings on the surface 0.29 eV (31%) too low and the 3 recombinations 0.28 eV (22%) too high. In rev-vdW-DF2, 29 differences between them of over 0.2 eV (0.87 on average) were 58% off, and 86% had the right sign. So rev-vdW-DF2 missed our pass mark (0.2 eV and 25%, with differences under 50% off and 85% right in sign). RPBE met it. Trends between faces are barely tested. No measured case had a halogen, a precursor or a large ligand, or was on Mo or a silicide.", "A random 162 steps were searched again on PET-MAD alone, about three times as hard and from another seed. In rev-vdW-DF2 its top was over 0.1 eV lower (about 14% of a typical barrier) in 24, and that much higher in 11. Only 10 of the lower ones were converged saddles that lead to the products, and those were at most 0.5 eV lower.", "As a test of the program alone, VASP made r²SCAN+rVV10 single points on the same structures for 1099 steps of smaller fragments without spin. Its barriers differed from our DFT code's by a mean 0.004 eV (0.6% of their mean size), and by at most 0.03."], "outcome": "On the lowest proposed path DFT couldn't converge this step's saddle, so the barrier is only an estimate, which may be too high or too low. The top is no stationary point: DFT relaxed it with its reacting coordinates held where PET-MAD's path was highest, and with springs on any other bond within the adsorbate that was about to part. ", "in_rev-vdW-DF2": {"apart": {"Cl*": "Cl to 3 Ti", "SiClI2*": "Cl to 1 Ti; Si to 3 Ti; I to 1 Ti (×2)"}, "at_the_top": {"bonds_to_the_slab_Å": {"Cl1–Ti(s)": [2.35], "Si2–Ti(s)": [2.6], "Si2–Si(s)": [2.73], "I4–Ti(s)": [2.8], "I5–Ti(s)": [2.73, 2.9], "I5–Si(s)": [3.12]}, "own_bonds_Å": {"Si2–Cl3": 2.12, "Si2–I4": 2.67, "Si2–I5": 3.01}, "bader_charge_e": -1.23, "bader_charges_e": {"Cl1": -0.62, "Si2": 0.92, "Cl3": -0.71, "I4": -0.38, "I5": -0.44}, "work_function_eV": {"clean": 4.54, "with_it": 4.85}, "d_band_centre_of_the_bonded_atoms_when_clean_eV": 0.95, "moment_of_the_cell_μB": {"clean": 2.07, "with_it": 1.52}, "largest_move_of_a_slab_atom_Å": 0.35, "wavenumbers_cm-1": "114i 33 36 42 62 92 97 107 115 130 139 149 247 262 445", "structure_Å": "Cl1 0.00 0.00 2.41; Si2 -2.76 0.63 2.16; Cl3 -3.25 0.29 4.20; I4 -2.05 3.15 2.64; I5 -2.53 -2.37 2.15; Ti(s) -0.06 -0.58 0.13; Ti(s) -3.39 -0.64 -0.01; Si(s) -1.75 1.32 -0.27; Ti(s) -1.76 3.92 -0.03; Ti(s) -1.76 -3.47 -0.23; Si(s) -4.39 -3.11 -0.24"}}, "notes": ["SiCl2I2* has no energy, as it relaxed to SiCl2I* + I*."], "doubts": ["Some of these results are doubtful; see the notes after them."], "notes_on_the_results": {"doubts": ["Cl* has no spin in r²SCAN+rVV10, which would make the slab a stronger magnet. Its energy includes rev-vdW-DF2's change with spin less the clean slab's, of -0.03 eV.", "Cl* had the program's warning on its electronic state: unconfirmed state.", "SiClI2* has no spin in r²SCAN+rVV10, which would make the slab a stronger magnet. Its energy includes rev-vdW-DF2's change with spin less the clean slab's, of -0.01 eV.", "SiClI2* had the program's warning on its electronic state: unconfirmed state.", "The top has no spin in r²SCAN+rVV10, which would make the slab a stronger magnet. Its energy includes rev-vdW-DF2's change with spin less the clean slab's, of -0.01 eV.", "The top had the program's warning on its electronic state: unconfirmed state.", "On PET-MAD the molecule broke as it landed in 98 of 112 tries, so it probably also has a faster way to split than this one."]}, "run_times": ["a search for a fragment's poses with the learned potential PET-MAD (95 atoms): 1,844 s on 16 vCPUs (AMD EPYC).", "a search for a step's saddles with the learned potential PET-MAD (95 atoms): 1,617 s on 16 vCPUs (AMD EPYC).", "rev-vdW-DF2 search for a saddle and its ends in our DFT code, with the learned potential PET-MAD choosing the steps, 2 runs (95 atoms): 1,518 to 6,379 s each on 16 vCPUs (AMD EPYC, Intel Xeon).", "rev-vdW-DF2 relaxation of a slab in our DFT code (90 atoms): 360 s on 16 vCPUs (AMD EPYC).", "rev-vdW-DF2 single point on a slab in our DFT code, with a search for lower electronic states, 5 runs (90 to 95 atoms): 38 to 9,352 s each on 16 vCPUs (AMD EPYC, Intel Xeon).", "r²SCAN+rVV10 single point on a slab in our DFT code, with a search for lower electronic states, 2 runs (90 to 95 atoms): 294 to 334 s each on 16 vCPUs (AMD EPYC, Intel Xeon).", "optB88-vdW single point on a slab in our DFT code, with a search for lower electronic states, 2 runs (90 to 95 atoms): 889 to 2,277 s each on 16 vCPUs (AMD EPYC, Intel Xeon).", "RPBE single point on a slab in our DFT code, with a search for lower electronic states, 2 runs (90 to 95 atoms): 1,175 to 2,236 s each on 16 vCPUs (AMD EPYC, Intel Xeon).", "searches for saddles and their ends with a learned potential, and not DFT (95 atoms): 36 s on one shared H100.", "rev-vdW-DF2 force constants of an adsorbate by finite differences in our DFT code (95 atoms): 3,011 s on 16 vCPUs (Intel Xeon)."]}